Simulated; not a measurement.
{"formula": "BeO", "space_group": "P4_2/mnm", "property": "point defect", "of": {"defect": "N on O's site"}, "method": {"name": "HSE06 supercell at one k-point, with the atoms held where r²SCAN left them after a search in PBEsol, and corrected for its size", "program": "VASP 6.6.1, with our DFT code for the band gap and the permittivities, and pydefect 0.10.1 for the correction", "known_error": "Only two deep acceptors' levels were checked, which were 0.06 and 0.13 eV deeper than measured."}, "notes": ["Charges from +1 to −1 were calculated, in a supercell of 128 atoms whose images lie 10.7 Å apart. There, at one mean-value k-point, away from Γ, VASP relaxed eight defect structures with PBEsol, and then, with r²SCAN, the best at each charge that the defect held. A relaxation stops, often at its first step in the second functional, once it is predicted to gain under 4 meV more in the first or 8 meV in the second, and that gain is counted. One that runs out of steps may have up to 50 meV left. The size correction (after Kumagai and Oba) uses a static permittivity of 5.7 to 7.3 by axis.", "Each charge's spin was chosen in PBEsol, at a k-point that splits degenerate levels, so a higher one may be the true one. Only the nearest neighbours are listed, so longer bonds may be left out.", "The remaining notes are on the crystal's structure and ground state.", "A real form can lie above another if it is made at high pressure or temperature. DFT can also misrank two forms, as r²SCAN puts rutile above anatase, and hcp Co above bcc.", "The gap in r²SCAN is typically 20 to 30% too narrow, by our tests."], "caution": "Some of these results are doubtful; see the notes after them.", "values": {"host_band_gap_eV": 9.14, "stable_charges": [1, 0, -1], "transition_levels": [{"charges": "+1/0", "above_valence_band_eV": 1.23, "below_conduction_band_eV": 7.9}, {"charges": "0/-1", "above_valence_band_eV": 2.94, "below_conduction_band_eV": 6.2}]}, "structure": {"cell": {"a": 4.604, "c": 2.683}, "sites": [["Be", "4f", 0.1733, 0.1733, 0], ["O", "4g", 0.1889, 0.8111, 0]], "relaxed_in": "r²SCAN", "starting_structure": "a calculated one from the Materials Project"}, "ground_state": {"method": "r²SCAN", "program": "our DFT code", "energy_above_hull_meV_per_atom": 15, "magnetic_order": "none"}, "notes_on_the_results": {"notes": ["VASP then ran HSE06 on three of the defect's structures and on the perfect cell, with the atoms held. Those are the states that were stable in r²SCAN or might become so, and the hybrid hasn't tested any other charge. The valence-band top is the perfect cell's highest level, moved by r²SCAN's step from its k-point to the true top, and the gap of 9.1 eV is HSE06's by our DFT code.", "As the Fermi level rises through the gap, the defect's charge goes from +1 to 0, then −1. (+1/0) lies 1.23 eV above the valence-band top and 7.90 eV below the conduction-band bottom. (0/−1) lies 2.94 eV above the valence-band top and 6.20 eV below the conduction-band bottom.", "Counting from the valence-band top, the study from r²SCAN's energies, in the same gap, has (+1/0) at 1.38 eV; (0/−1) at 3.06 eV.", "At a charge of −1, it has 4 Be at 1.57 to 1.62 Å, where O had 4 Be at 1.61 to 1.67 Å. At a charge of 0, with one unpaired electron and 68% of the atoms' spin on one N, it has 4 Be at 1.63 to 1.76 Å, where O had 4 Be at 1.61 to 1.67 Å. At a charge of +1, with two unpaired electrons and 74% of the atoms' spin on one N, it has 2 Be at 1.68 Å, where O had 4 Be at 1.61 to 1.67 Å (of which 2 Be are now 2.07 Å away).", "HSE06 often makes so wide a gap too narrow, by a few tenths of an eV or, in the widest, by over 2 eV, so levels may lie further from one edge or both than is given, and one just inside the true gap may be missed.", "The remaining notes are on the crystal's structure and ground state.", "The crystal lies 15 meV per atom above another structure of this formula, a measured one (COD 9008861) in space group P6_3mc."]}, "run_times": {"this_property": ["Our DFT code, r²SCAN single point (8 atoms, 160 k-points): 4 s on 4 vCPUs (AMD EPYC).", "Our DFT code, HSE06 single point with band energies (8 atoms, 108 k-points, bands at 1 k-point): 7 s on 16 vCPUs (AMD EPYC).", "Our DFT code, r²SCAN single point with band energies (8 atoms, 539 k-points, bands at 4 k-points): 5 s on 4 vCPUs (AMD EPYC).", "Our DFT code, r²SCAN DFPT Γ-point phonons, permittivity and Born charges with their ground state (8 atoms, 160 k-points, further k-points of its own for the field's response): 12 s on 4 vCPUs (AMD EPYC).", "pydefect, finite-size charge corrections, 9 runs: 2 to 3 s each on 4 vCPUs, summing to 20 s.", "Its runs, timed or not, include those on the perfect crystal, and the semilocal search for the defect's structures."]}}